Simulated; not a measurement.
{"property": "how strain changes a point defect's energies", "host": "fluorite-type NiSi2", "formula": "NiSi2", "defect": "Zr on a site of Ni", "symbol": "Zr_Ni", "method": "Plane-wave PAW DFT, in a supercell of 96 sites with 6×6×6 k-points, Methfessel–Paxton smearing of 0.2 eV and the defect's own symmetry, at 0 K and without vibrations, dispersion or spin–orbit coupling. It started on that site and was rattled and relaxed, and no other site was searched. PBEsol relaxed the atoms to 0.005 eV/Å without strain, and to 0.01 at each strain of the series. r²SCAN and RPBE each moved the atoms again, without strain. Each method has its own lattice and elastic constants, and its cutoff's middle is 390 eV in PBEsol, 570 eV in r²SCAN and 390 eV in RPBE. Each relaxed cell was searched for lower electronic states of that symmetry. A strained one starts from the unstrained structure and magnetic order, so another form may come lower under strain. Dipoles come from the stress less the perfect supercell's, averaged over the defect's own symmetry.", "known_error": "On about 4×4×4 k-points the main method (PBEsol, or RPBE in Fe, Co and Ni) missed 63 measured volumes of solutes and vacancies in elemental metals by just over 25% of their mean size on average, with every clear sign right, which narrowly fails a mark that was set beforehand. It was worst in iron and for both vacancies that were checked, whose contractions came out about twice the measured ones. No compound was checked. The series' departures from straight lines depend on the k-mesh, and are unsure.", "definitions": "Strain and stress are positive in tension. The conventional cell's a lies along x and its b in the plane of x and y, and tensors are listed as xx, yy, zz, yz, xz and xy. The elastic dipole is minus the formation energy's slope in the strain, with the atoms' chemical potentials fixed. The relaxation volume is that energy's slope in the pressure, where 1 Å³ is 6.24 meV/GPa. It's the crystal's change of volume at a fixed number of sites. An atom's listed neighbours are only its nearest, and may leave out bonds that are over about a tenth longer. Under biaxial strain the crystal is a film on the named plane with a free face, and under uniaxial stress a bar along the named direction with free sides, both by linear elasticity.", "notes": ["At a biaxial strain of -2% in PBEsol, the defect may have changed its form, as an atom moved 0.32 Å.", "At a biaxial strain of +1% in PBEsol, the defect may have changed its form, as an atom moved 0.31 Å.", "At a biaxial strain of +2% in PBEsol, the defect may have changed its form, as an atom moved 0.37 Å."], "host_crystal": {"space_group": "Fm-3m", "a_b_c_Å": {"PBEsol": [5.39, 5.39, 5.39], "r²SCAN": [5.386, 5.386, 5.386], "RPBE": [5.479, 5.479, 5.479]}, "volume_per_atom_Å3": {"PBEsol": 13.05, "r²SCAN": 13.02, "RPBE": 13.7}, "bulk_modulus_GPa": {"PBEsol": 160, "r²SCAN": 162, "RPBE": 138}, "elastic_constants_in_PBEsol_GPa": {"C11": 198, "C12": 141, "C44": 81}}, "structure_in_PBEsol": {"point_group_within_0.04_Å": "3m", "in_words": "One Zr has 8 Si at 2.50 to 2.80 Å, and lies 0.56 Å from a site of Ni, which in the perfect crystal has 8 neighbours at a mean 2.33 Å. The host's other largest moves are Si by 0.73 Å, Si by 0.32 Å, Si by 0.32 Å and Si by 0.32 Å.", "nearest_atoms_Å": ["Zr 0.00 0.00 0.00", "Si -1.45 -1.45 1.45", "Si -1.15 -1.15 -1.94", "Si 1.94 -1.15 1.15", "Si -1.15 1.94 1.15", "Si 1.72 1.72 1.08", "Si -1.08 1.72 -1.72", "Si 1.72 -1.08 -1.72", "Si 1.62 1.62 -1.62"]}, "Bader_charges_and_volumes_in_PBEsol": "Zr +1.06 e and 14.2 Å³; the perfect host's Ni -0.98 e and 13.4 Å³; the perfect host's Si +0.49 e and 12.9 Å³", "elastic_dipole_eV": {"PBEsol": [19.2, 19.2, 19.2, 2.9, 2.9, -2.9], "r²SCAN": [23.1, 23.1, 23.1, 1.8, 1.8, -1.8], "RPBE": [19.1, 19.1, 19.1, 1.4, 1.4, -1.4]}, "relaxation_volume_Å3": {"PBEsol": 19.2, "r²SCAN": 22.9, "RPBE": 22.2}, "slopes_of_the_formation_energy": {"meV_per_%_of_biaxial_strain": {"(0 0 1)": {"PBEsol": -110, "r²SCAN": -141, "RPBE": -111}}, "meV_per_%_of_strain_under_uniaxial_stress": {"[1 0 0]": {"PBEsol": -32, "r²SCAN": -42, "RPBE": -33}}}, "agreement_of_the_methods": "Each of the defect's volumes and slopes has 3 methods. Of the 3 that aren't close to zero, they agree on every sign, and their range is a median 22% of the largest size.", "series_in_PBEsol": {"hydrostatic_pressure": {"volume_change_%": [-1.5, 0.0, 1.5], "pressure_GPa": [2.49, 0.0, -2.32], "defect": {"change_in_formation_energy_meV": [285, 0, -288], "mean_distance_from_Zr_to_its_8_nearest_Si_Å": [2.604, 2.61, 2.619]}}, "biaxial_strain_on_(0 0 1)": {"strain_%": [-2.0, -1.0, 0.0, 1.0, 2.0], "stress_GPa": [-3.0, -1.44, 0.0, 1.37, 2.76], "volume_change_per_unit_strain": 0.57, "defect": {"change_in_formation_energy_meV": [226, 120, 0, -141, -329], "mean_distance_from_Zr_to_its_8_nearest_Si_Å": [2.578, 2.601, 2.61, 2.595, 2.601]}}, "uniaxial_stress_along_[1 0 0]": {"strain_%": [-1.0, 0.0, 1.0], "stress_GPa": [-0.8, 0.0, 0.81], "volume_change_per_unit_strain": 0.17, "defect": {"change_in_formation_energy_meV": [33, 0, -29], "mean_distance_from_Zr_to_its_8_nearest_Si_Å": [2.606, 2.61, 2.609]}}}, "run_times": ["PBEsol relaxation, in the DFT code (96 atoms): 48 s on 16 vCPUs (AMD EPYC).", "PBEsol relaxation and search for lower states of the perfect supercell, in the DFT code (96 atoms): 55 s on 16 vCPUs (AMD EPYC).", "PBEsol relaxation and search for lower states, in the DFT code (96 atoms): 276 s on 16 vCPUs (AMD EPYC).", "PBEsol relaxations and searches for lower states under strain of the perfect supercell, in the DFT code, 3 runs (96 atoms): 97 to 246 s each on 16 vCPUs (AMD EPYC).", "PBEsol relaxations and searches for lower states under strain, in the DFT code (96 atoms): 1,155 s on 16 vCPUs (Intel Xeon).", "PBEsol relaxations and searches for lower states under strain, in the DFT code, in which at least one calculation stopped for want of memory, 2 runs (96 atoms): 340 to 515 s each on 16 vCPUs (AMD EPYC).", "PBEsol relaxations and searches for lower states under strain, in the DFT code, 2 runs (96 atoms): 703 to 2,010 s each on 32 vCPUs (AMD EPYC).", "PBEsol relaxation and search for lower states, in the DFT code, in which at least one calculation stopped for want of memory (96 atoms): 770 s on 16 vCPUs (Intel Xeon).", "PBEsol relaxation and search for lower states, in the DFT code (96 atoms): 243 s on 32 vCPUs (AMD EPYC).", "r²SCAN relaxation and search for lower states of the perfect supercell, in the DFT code (96 atoms): 91 s on 16 vCPUs (AMD EPYC).", "r²SCAN relaxation and search for lower states, in the DFT code (96 atoms): 1,296 s on 16 vCPUs (Intel Xeon).", "RPBE relaxation and search for lower states of the perfect supercell, in the DFT code (96 atoms): 55 s on 16 vCPUs (AMD EPYC).", "RPBE relaxation and search for lower states, in the DFT code (96 atoms): 800 s on 16 vCPUs (Intel Xeon)."]}